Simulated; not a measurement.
{"formula": "CdS", "space_group": "P6_3mc", "property": "the band gap in LAK, TASK, mTASK or HLE17, semilocal stand-ins for a hybrid", "method": {"name": "a meta-GGA made for gaps, starting from the crystal as relaxed in r²SCAN+rVV10", "program": "VASP 6.6.1", "settings": {"functional": "HLE17"}, "run_in": "HLE17", "in_general": "Each meta-GGA is self-consistent on the ground state's structure and magnetic order, without spin–orbit coupling. In our tests against measured gaps, mean errors for s–p semiconductors and wide-gap insulators were: TASK +0.1 and −0.5 eV, mTASK +0.4 and +0.5, LAK −0.2 and −2.4, HLE17 −0.3 and −1.7, and r²SCAN −0.6 and −2.5. All were low for oxides with empty d shells, and TASK averaged −0.7 in oxides and fluorides. VASP gives the levels, and our own scripts find the band edges. Any check in GPAW calls Libxc through a wrapper of our own for LAK and HLE17, and makes some of its PAW files afresh.", "caveats": ["HLE17's authors scaled its exchange and correlation empirically, partly to match semiconductors' measured band gaps, and this crystal may have been among those used."]}, "values": {"band_gap_in_HLE17_in_eV": 2.27, "excess_of_the_least_direct_gap_over_the_band_gap_in_HLE17_in_eV": 0}, "structure": {"cell": {"a": 4.146, "c": 6.731}, "sites": [["Cd", "2b", "1/3", "2/3", 0], ["S", "2b", "1/3", "2/3", 0.3773]], "relaxed_in": "r²SCAN+rVV10", "starting_structure": "a measured one from the Crystallography Open Database"}, "notes_on_the_results": {"notes": ["Band gap in HLE17, by VASP, on the structure that r²SCAN+rVV10 gave: 2.27 eV, direct, at Γ.", "Band gap in r²SCAN+rVV10 itself, by our DFT code in the ground state: 1.61 eV, direct, at Γ."]}, "run_times": {"this_calculation": ["VASP, HLE17 ground state and band-edge search (4 atoms, 144 k-points): 71 s on 16 vCPUs (AMD EPYC)."]}}